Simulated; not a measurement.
{"guest": "Mg", "face": "Al₃Ti(110)", "about": "Mg in place of Al, from the face inwards. That bears on whether it gathers at the face of a growing film of Al3Ti, or is buried in it. The face was cut from the crystal with a = 3.83, c = 8.61 Å, with Al outermost.", "method": "Plane-wave PAW DFT in VASP 6.6.1, with its usual datasets at 450 eV. rev-vdW-DF2 made the structures, from the proposals of the learned potential PET-MAD. RPBE, BEEF-vdW and r²SCAN+rVV10 are single points on those, with all lengths scaled to each one's own lattice. The face is an ideal one, in a small cell with no other defect, and energies are electronic unless they say otherwise. The slab is Al42Ti12, 10.8 Å thick with its lowest 18 atoms held, in a cell of 0.70 nm² by 24.3 Å. Its k-mesh is 3×3 for structures and 4×4 shifted for energies, which are extrapolated from a Gaussian smearing of 0.2 eV, and have a dipole correction. The slab's runs have no spin, and each state was tested for a magnet from one start in rev-vdW-DF2. Against rev-vdW-DF2's, lengths are +1.0% in RPBE, +0.1% in BEEF-vdW, -0.4% in r²SCAN+rVV10. The guest is counted from solid Mg, and the atom that it replaces from solid Al, which needn't be in equilibrium with this compound.", "search": "One Al atom was replaced in each of 4 of its planes, which belong to 2 unlike sublattices. Energies are compared within each. At each site, PET-MAD relaxed 32 starts up to 1.5 Å off the site, and DFT the lowest one or two that stayed within 2.4 Å of it and left the other atoms on theirs. Any structure in which whole planes of the film had slid was set aside, even if lower, since these values are for the unfaulted film. The guest may be lower between the atoms, on top of the face, or where a neighbour has filled the site, none of which is sought here, and nor is any barrier.", "known_errors": ["Our check against measurements, mostly quoted ones, had only lone atoms in pure metals, with no halogen and only two on a lattice site. It added the interstitials' zero-point energies. For the deepest H's energy against the enthalpy of solution in the bulk, in 14 cases (H), rev-vdW-DF2 was off by a mean 0.11 eV (24% of their mean size), and by 21% in the changes between them, which met our mark. The first figure is 42% in RPBE, 52% in BEEF-vdW and 23% in r²SCAN+rVV10. For the face's state against the deepest, beside the enthalpy of segregation, in 15 cases (C, S, Si and H), rev-vdW-DF2 was off by a mean 0.29 eV (23% of their mean size), and by 56% in the changes between them, which missed our mark. The first figure is 25% in RPBE, 25% in BEEF-vdW and 30% in r²SCAN+rVV10. Those on a lattice site were off by 0.70 eV (50%) and 0.75 eV (79%), against measurements that we had marked beforehand as weak.", "In random samples, the differences between a case's states and tops moved by a mean 0.01 eV (1% of their mean size) and at most 0.10 eV, in 174 cases, with two more k-points each way in rev-vdW-DF2. Lone atoms' formation energies then moved by a mean 0.01 eV (1% of their mean size) and at most 0.14 eV, in 171 cases. The Bader charges' grid wasn't tested.", "Our DFT code, a second code with its own datasets, differed on the energies between states and tops by a mean 0.02 eV (1% of their mean size) and at most 0.14 eV, in 122 cases, and in r²SCAN+rVV10 by a mean 0.02 eV (1% of their mean size) and at most 0.15 eV, in 122 cases. It didn't repeat the formation energies.", "On lattice sites, a larger slab moved those differences in rev-vdW-DF2 by a mean 0.11 eV (13% of their mean size) and at most 0.53 eV, in 18 cases, and the formation energies by a mean 0.09 eV (5% of their mean size) and at most 0.59 eV, in 20 cases.", "Between the atoms, a larger slab moved those differences in rev-vdW-DF2 by a mean 0.08 eV (4% of their mean size) and at most 0.37 eV, in 9 cases, and the formation energies by a mean 0.05 eV (4% of their mean size) and at most 0.20 eV, in 9 cases.", "With three times the starts, on the same potential, 1 of 119 states and 1 of 15 tops were new or over 0.05 eV lower."], "sites": [{"site_under_the_outermost_atoms_Å": 0.0, "sublattice": "A", "the_guest_lies": "in the site", "formation_energy_eV": {"rev-vdW-DF2": 0.32, "RPBE": 0.37, "BEEF-vdW": 0.35, "r²SCAN+rVV10": 0.4, "range": "0.08 eV, 22% of their mean size", "signs": "agree"}, "energy_over_that_at_5.4_Å_eV": {"rev-vdW-DF2": -0.77, "RPBE": -0.72, "BEEF-vdW": -0.78, "r²SCAN+rVV10": -0.8, "range": "0.08 eV, 10% of their mean size", "signs": "agree"}, "in_rev-vdW-DF2": {"move_off_the_site_Å": 0.42, "height_over_the_clean_face's_outermost_atoms_Å": 0.42, "nearest_neighbours_Å": {"Al": [2.78, 2.78, 2.98, 2.98, 2.98], "Ti": [3.08, 3.08]}, "bader_charge_e": 1.2, "largest_move_of_a_film_atom_Å": 0.09, "it_and_its_neighbours_Å": "Mg 0.00 0.00 0.42; Al 2.42 1.30 0.00; Al -2.42 -1.30 0.00; Al 2.21 -1.26 -1.13; Al -2.21 1.26 -1.13; Al 0.00 0.00 -2.56; Ti -0.20 -2.57 -1.27; Ti 0.20 2.57 -1.27"}}, {"site_under_the_outermost_atoms_Å": 1.1, "sublattice": "B", "the_guest_lies": "in the site", "formation_energy_eV": {"rev-vdW-DF2": 0.9, "RPBE": 0.92, "BEEF-vdW": 0.93, "r²SCAN+rVV10": 1.02, "range": "0.12 eV, 13% of their mean size", "signs": "agree"}, "energy_over_that_at_4.0_Å_eV": {"rev-vdW-DF2": -0.12, "RPBE": -0.1, "BEEF-vdW": -0.12, "r²SCAN+rVV10": -0.1, "range": "0.02 eV, 18% of their mean size", "signs": "agree"}, "in_rev-vdW-DF2": {"move_off_the_site_Å": 0.03, "height_over_the_clean_face's_outermost_atoms_Å": -1.07, "nearest_neighbours_Å": {"Ti": [2.78, 2.78, 3.0], "Al": [2.8, 2.8, 2.8, 2.8, 2.98, 2.98, 2.98, 2.98]}, "bader_charge_e": 1.35, "largest_move_of_a_film_atom_Å": 0.07, "it_and_its_neighbours_Å": "Mg 0.00 0.00 -1.07; Ti -2.46 -1.30 -1.24; Ti 2.46 1.30 -1.24; Al 2.23 -1.28 0.02; Al 0.20 2.57 0.02; Al -2.23 1.28 0.02; Al -0.20 -2.57 0.02; Al -2.21 1.26 -2.64; Al -0.20 -2.53 -2.64; Al 0.20 2.53 -2.64; Al 2.21 -1.26 -2.64; Ti 0.00 0.00 -4.08"}}, {"site_under_the_outermost_atoms_Å": 4.0, "sublattice": "B", "the_guest_lies": "in the site", "formation_energy_eV": {"rev-vdW-DF2": 1.02, "RPBE": 1.02, "BEEF-vdW": 1.05, "r²SCAN+rVV10": 1.12, "range": "0.10 eV, 10% of their mean size", "signs": "agree"}, "in_rev-vdW-DF2": {"move_off_the_site_Å": 0.03, "height_over_the_clean_face's_outermost_atoms_Å": -3.94, "nearest_neighbours_Å": {"Ti": [2.78, 2.79, 2.79, 2.82], "Al": [2.86, 2.86, 2.86, 2.86, 2.9, 2.9, 2.9, 2.9]}, "bader_charge_e": 1.36, "largest_move_of_a_film_atom_Å": 0.14, "it_and_its_neighbours_Å": "Mg 0.00 0.00 -3.94; Ti 0.00 0.00 -6.71; Ti 2.46 1.30 -4.02; Ti -2.46 -1.30 -4.02; Ti 0.00 0.00 -1.11; Al 2.21 -1.26 -2.62; Al -0.20 -2.53 -2.62; Al 0.20 2.53 -2.62; Al -2.21 1.26 -2.62; Al -0.20 -2.53 -5.35; Al 2.20 -1.26 -5.35; Al -2.20 1.26 -5.35; Al 0.20 2.53 -5.35"}}, {"site_under_the_outermost_atoms_Å": 5.4, "sublattice": "A", "the_guest_lies": "in the site", "formation_energy_eV": {"rev-vdW-DF2": 1.1, "RPBE": 1.09, "BEEF-vdW": 1.13, "r²SCAN+rVV10": 1.21, "range": "0.12 eV, 11% of their mean size", "signs": "agree"}, "in_rev-vdW-DF2": {"move_off_the_site_Å": 0.03, "height_over_the_clean_face's_outermost_atoms_Å": -5.33, "nearest_neighbours_Å": {"Al": [2.75, 2.75, 2.75, 2.76, 2.89, 2.89, 2.89, 2.89], "Ti": [2.9, 2.9, 2.9, 2.9]}, "bader_charge_e": 1.41, "largest_move_of_a_film_atom_Å": 0.07, "it_and_its_neighbours_Å": "Mg 0.00 0.00 -5.33; Al 0.00 0.00 -2.58; Al -2.43 -1.28 -5.35; Al 2.43 1.28 -5.35; Al 0.00 0.00 -8.08; Al 2.20 -1.27 -3.95; Al -2.20 1.27 -3.95; Al 0.19 2.53 -6.71; Al -0.19 -2.53 -6.71; Ti -2.23 1.28 -6.67; Ti -0.19 -2.57 -3.99; Ti 2.23 -1.28 -6.67; Ti 0.19 2.57 -3.99"}}], "run_times": ["a search with the learned potential PET-MAD, 5 runs (54 atoms): 26 to 71 s each on 16 vCPUs (AMD EPYC, Intel Xeon).", "rev-vdW-DF2 single point on a slab in our DFT code, 5 runs (54 atoms): 19 to 145 s each on 16 vCPUs (AMD EPYC, Intel Xeon).", "r²SCAN+rVV10 single point on a slab in our DFT code, 5 runs (54 atoms): 46 to 320 s each on 16 vCPUs (AMD EPYC, Intel Xeon)."]}